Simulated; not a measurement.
{"formula": "WSe2", "space_group": "P-6m2", "property": "second-order optical susceptibility", "method": {"name": "r²SCAN perturbation theory to third order, for the electrons at low frequency with the ions held, on the structure from r²SCAN+rVV10", "program": "The DFT code, with our own scripts for the figures over directions", "known_error": "In our tests on CdTe, ZnGeP₂, GaAs and ZnO, whose gaps in r²SCAN are under 1.5 eV, the largest entries were 1.2, 1.2, 1.35 and 3.2 times those measured with infrared light (ZnO's by Zu et al., arXiv:2304.14532), and a smaller entry was far rougher."}, "notes": ["The response has local fields but no excitons, and keeps r²SCAN's own gap, which is about 1.4 eV on its k-mesh, though a mesh can miss the band edges.", "d is half of χ⁽²⁾, in Voigt's notation with x along a and z along c. Symmetry, and Kleinman's at low frequency, gives the entries that aren't listed, and all change sign in the inverted crystal.", "A powder's d is Kurtz and Perry's root mean square over orientations, which ignores phase matching. The largest d is a size, without its sign.", "A direction in square brackets is a lattice vector's.", "The values leave out spin–orbit coupling.", "The remaining notes are on the crystal's structure and ground state.", "The gap in r²SCAN+rVV10 is typically 20 to 30% too narrow, by our tests."], "caution": "The crystal's structure or ground state is in some doubt; see the notes after the results.", "structure": {"cell": {"a": 3.299, "c": 20.329}, "sites": [["W", "1a", 0, 0, 0], ["W", "2h", "1/3", "2/3", 0.3234], ["Se", "2g", 0, 0, 0.2415], ["Se", "2g", 0, 0, 0.4053], ["Se", "2h", "1/3", "2/3", 0.0819]], "relaxed_in": "r²SCAN+rVV10", "starting_structure": "a calculated one from the Alexandria database"}, "values": {"powder_d_pm_per_V": 3.93, "largest_d_with_pump_and_harmonic_polarised_alike_pm_per_V": 5.7, "light_polarised_for_that_d": "along [1 −1 0]", "d_pm_per_V": {"d22": 5.7}, "refractive_indices_for_light_polarised": {"across c": 3.738, "along c": 2.346}, "miller_ratio_pm_per_V": 0.004}, "measured": ["Measured on WSe2 (P63/mmc): refractive index 3.99 (at 1550 nm, in the basal plane, spectroscopic ellipsometry).", "Measured on WSe2 (P63/mmc): refractive index 4.5."], "ground_state": {"method": "r²SCAN+rVV10", "program": "dft", "energy_above_hull_meV_per_atom": 9, "magnetic_order": "none"}, "notes_on_the_results": {"notes": ["Miller's ratio is the powder's d over the cube of the mean linear susceptibility. The run bounds its own numerical error at 0.01 pm/V in an entry of d.", "The remaining notes are on the crystal's structure and ground state.", "In a separate calculation of its elastic constants at 0 K, a strain lowered the structure's energy, so it came out mechanically unstable. These values are for it undistorted.", "The crystal lies 9 meV per atom above another structure of this formula, a measured one (COD 9012193) in space group P6_3/mmc."]}, "run_times": {"this_property": ["r²SCAN DFPT Raman tensors and χ⁽²⁾ with their ground state (9 atoms, 98 k-points, 588-point k-mesh for the density and further k-points of its own for the field's response): 5.5 min on 16 vCPUs (AMD EPYC)."]}}